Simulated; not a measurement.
{"formula": "BaCoRuO5", "space_group": "P-1", "property": "electric field gradients and quadrupole couplings", "method": {"name": "r²SCAN+U (U = 2.3 eV on Co)", "program": "dft", "known_error": "In our tests on 74 crystals, none a known magnet or with a U, 83 quadrupole couplings lay typically 10% from the measured ones, but small ones can be far off, and in four salts with nearly degenerate d orbitals Fe's Mössbauer splittings were mostly 1.6 to 3 times too large."}, "notes": ["The gradients are for atoms at rest. Vzz is the tensor's principal value of largest size. A coupling is the size of eQVzz/h, for the isotope's tabulated quadrupole moment Q (Stone, IAEA, INDC(NDS)-0833, 2021). A site's number counts its element's sites in the structure's order.", "The gradients are those of the magnetic state, whose order, uneven filling of the orbitals or slight distortion can give a site a gradient or an asymmetry that the structure's symmetry forbids. Where it makes a site's atoms differ, the largest is given. An NQR line leaves out the hyperfine field of that order, which would split it.", "The remaining notes are on the crystal's structure and ground state.", "r²SCAN+U can choose the wrong magnetic order, or give one to a crystal that really has none."], "caution": "Some of these results are doubtful; see the notes after them.", "structure": {"cell": {"a": 5.579, "b": 5.865, "c": 7.328, "alpha": 108.47, "beta": 97.26, "gamma": 109.05}, "sites": [["Ba", "2i", 0.3595, 0.693, 0.1911], ["Co", "2i", 0.3062, 0.6635, 0.6937], ["Ru", "1a", 0, 0, 0], ["Ru", "1b", 0, 0, 0.5], ["O", "2i", 0.0324, 0.1399, 0.7898], ["O", "2i", 0.0797, 0.7078, 0.8556], ["O", "2i", 0.2606, 0.8589, 0.5465], ["O", "2i", 0.2667, 0.3303, 0.5436], ["O", "2i", 0.3778, 0.2085, 0.115]], "relaxed_in": "r²SCAN+U (U = 2.3 eV on Co)", "starting_structure": "a calculated one from the Alexandria database"}, "values": {"sites": {"Ba": {"Vzz_1e21_V_per_m2": -6.52, "asymmetry": 0.6, "isotope": "137Ba", "quadrupole_coupling_size_MHz": 37.2, "highest_NQR_line_MHz": 19.7}, "Co": {"Vzz_1e21_V_per_m2": -13.0, "asymmetry": 0.45, "Vzz_axis": "at 57° to its shortest bond (to O)", "isotope": "59Co", "quadrupole_coupling_size_MHz": 132, "highest_NQR_line_MHz": 27.8}, "Ru1": {"Vzz_1e21_V_per_m2": -4.51, "asymmetry": 0.78, "isotope": "101Ru", "quadrupole_coupling_size_MHz": 50.2, "highest_NQR_line_MHz": 13.8}, "Ru2": {"Vzz_1e21_V_per_m2": 5.25, "asymmetry": 0.81, "isotope": "101Ru", "quadrupole_coupling_size_MHz": 58.4, "highest_NQR_line_MHz": 15.9}, "O1": {"Vzz_1e21_V_per_m2": 9.08, "asymmetry": 0.39, "isotope": "17O", "quadrupole_coupling_size_MHz": 5.62, "highest_NQR_line_MHz": 1.64}, "O2": {"Vzz_1e21_V_per_m2": 6.03, "asymmetry": 0.4, "isotope": "17O", "quadrupole_coupling_size_MHz": 3.73, "highest_NQR_line_MHz": 1.09}, "O3": {"Vzz_1e21_V_per_m2": 6.59, "asymmetry": 0.48, "isotope": "17O", "quadrupole_coupling_size_MHz": 4.08, "highest_NQR_line_MHz": 1.17}, "O4": {"Vzz_1e21_V_per_m2": 5.24, "asymmetry": 0.09, "isotope": "17O", "quadrupole_coupling_size_MHz": 3.24, "highest_NQR_line_MHz": 0.972}, "O5": {"Vzz_1e21_V_per_m2": 7.7, "asymmetry": 0.18, "isotope": "17O", "quadrupole_coupling_size_MHz": 4.77, "highest_NQR_line_MHz": 1.42}}}, "ground_state": {"method": "r²SCAN+U", "program": "dft", "energy_above_hull_meV_per_atom": 61, "magnetic_order": "ferrimagnetic"}, "notes_on_the_results": {"notes": ["By Löwdin's projections, Co's d orbitals hold 7.01 electrons, and dxy + dx²−y² − (dxz + dyz)/2 − dz² is −0.54, with z along the axis of Vzz. These counts move charge from anions to cations, so they compare only between sites with like neighbours, and to about 0.03 electron. A positive imbalance makes Vzz more positive, but uneven p orbitals, which aren't counted, often outweigh it.", "Where the asymmetry is near 1, Vzz's sign and axis say little.", "The remaining notes are on the crystal's structure and ground state.", "The crystal's relaxation began in space group C2/c with 16 atoms in the primitive cell, and didn't keep that symmetry.", "The electrons with a U may settle in several states, and this is the lowest that a search found in this cell.", "The crystal has moments on Ru, which has no U, and in our tests on such compounds the gap in r²SCAN+U was typically a third of HSE06's.", "The ground state leaves out spin–orbit coupling, which is strong on Ru, and can change or remove the moments, and with them the order and any gap."]}, "run_times": {"this_property": ["r²SCAN+U single point with electric field gradients (32 atoms, 112 k-points, spin-polarised): 4.0 min on 16 vCPUs (AMD EPYC).", "r²SCAN+U single point (32 atoms, 112 k-points, spin-polarised): 4.8 min on 16 vCPUs (AMD EPYC).", "Together these used 2.3 vCPU-hours."]}}